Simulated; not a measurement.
{"formula": "SrBi2Se4", "space_group": "R-3m", "property": "spin–orbit splittings at the band edges", "method": {"name": "r²SCAN with spin–orbit coupling", "program": "dft", "known_error": "In our tests on 11 semiconductors with no atom heavier than tellurium, r²SCAN's split-off energies were typically 5% under the measured ones (in Carrier and Wei, arXiv:cond-mat/0403409), while its gaps are usually too narrow, and its spin splittings have had only one test against measurement (Sakano et al., arXiv:1205.3005)."}, "notes": ["The bands, and so the gap, were made self-consistent with spin–orbit coupling, with no atom moved.", "The crystal has an inversion, which with time reversal keeps every level twofold, so no band's spins are split.", "The remaining notes are on the crystal's structure and ground state.", "The ground state's two gaps alone don't show whether spin–orbit coupling has inverted the bands.", "Without spin–orbit coupling, the gap in r²SCAN+rVV10 of a compound of Pb, Bi or Po can be far wider than the real one, as it is in PbTe and Bi₂Te₃.", "With spin–orbit coupling a gap in r²SCAN+rVV10 is usually too narrow, unless the bands are inverted, so it needn't be nearer the real one than the gap without."], "caution": "Some of these results are doubtful; see the notes after them.", "values": {"r²SCAN_gap_without_the_coupling_eV": 0.98, "r²SCAN_gap_with_the_coupling_eV": 0.35, "valence_top_at": "Γ", "conduction_bottom_at": "Γ", "valence_spin_splitting_meV": 0, "valence_spin_splitting_coefficient_α_eV_Å": 0, "conduction_spin_splitting_meV": 0, "conduction_spin_splitting_coefficient_α_eV_Å": 0}, "structure": {"cell": {"a": 4.225, "c": 40.089}, "sites": [["Sr", "3a", 0, 0, 0], ["Bi", "6c", 0, 0, 0.4279], ["Se", "6c", 0, 0, 0.132], ["Se", "6c", 0, 0, 0.287]], "relaxed_in": "r²SCAN+rVV10", "starting_structure": "a calculated one, made by putting other elements into a structure from the Materials Project or the Crystallography Open Database and relaxing it with the learned potential PET-OMat"}, "ground_state": {"method": "r²SCAN+rVV10", "program": "dft", "energy_above_hull_meV_per_atom": 37, "magnetic_order": "none"}, "notes_on_the_results": {"notes": ["In so narrow a gap the coupling may have inverted the bands, which this calculation doesn't check.", "Without the coupling, neither edge is a threefold level that lies clear of the other bands, so no split-off energy is given."]}, "run_times": {"this_property": ["r²SCAN single point, 2 runs (7 atoms): 7 s (64 k-points) and 10 s (196 k-points) on 4 vCPUs (AMD EPYC).", "r²SCAN single point with band energies, 2 runs (7 atoms, 128 k-points): 9 s (bands at 3 k-points) and 20 s (bands at 88 k-points) on 4 vCPUs (AMD EPYC).", "r²SCAN+SOC single point with band energies (7 atoms, 100 k-points, with a search for the band edges over many further k-points): 12 s on 16 vCPUs (AMD EPYC).", "Together these used 6.3 vCPU-minutes."]}}